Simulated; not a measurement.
{"formula": "NaBa3NpO6", "space_group": "R-3c", "property": "magnetic ground state among collinear orders", "method": {"name": "r²SCAN", "program": "dft", "known_error": "On compounds of Ce, Yb and the actinides in our tests, it told rightly whether a magnet has a net moment or is an antiferromagnet in 29 of 41, and gave moments to 30 of 43 that have no magnetic order."}, "notes": ["The moments are spins alone, and a site's is that within a sphere whose radius is about 0.4 of its atom's shortest bond.", "The values with spin–orbit coupling rest on a further run, with no atom moved and the spins started along c. All the others leave it out. A small change in an actinide's spin doesn't show that the coupling matters little.", "A partly filled 5f shell has several states in r²SCAN, and a calculation can end in one that is up to 0.1 eV per atom above the lowest, with another gap and another ranking of the magnetic orders.", "The moments on neptunium are the spins alone, without the orbital moment, which opposes the spin and is usually as large or larger. The real moments on neptunium, and their order, may be quite different, or they may vanish.", "r²SCAN puts the filled 5f levels of neptunium too high and the empty ones too low, so the real gap may be much wider than r²SCAN's, as it was by 1.5 to 2 eV in our tests of three dioxides.", "With spin–orbit coupling a gap in r²SCAN is usually too narrow, so it needn't be nearer the real one than the gap without."], "caution": "Some of these results are doubtful; see the notes after them.", "values": {"magnetic_order": "ferromagnetic", "kind_of_order_is_decided_in_this_method": false, "net_moment_μB_per_formula_unit": 2.0, "magnetisation_T": 0.12, "site_moments_μB": {"Np": 1.83, "O": -0.04}, "with_spin_orbit": {"sizes_of_spin_moments_μB": {"Np": 1.69}, "net_spin_moment_μB_per_formula_unit": 1.88}, "without_it_on_the_same_k_points": {"sizes_of_spin_moments_μB": {"Np": 1.83}, "net_spin_moment_μB_per_formula_unit": 2.0}, "list_of_orders_from_another_structure_or_filling": [{"order": "spins opposed in all of the Np–Np pairs at 6.08 Å, 1/3 at 6.43 Å and none at 7.31 Å", "energy_meV_per_magnetic_atom": -0.2}, {"order": "spins opposed in all of the Np–Np pairs at 6.08 Å, 1/3 at 6.43 Å and all at 7.31 Å", "energy_meV_per_magnetic_atom": -0.2}, {"order": "spins opposed in all of the Np–Np pairs at 6.08 Å, all at 6.43 Å and none at 7.31 Å", "energy_meV_per_magnetic_atom": -0.1}, {"order": "spins opposed in none of the Np–Np pairs at 6.08 Å, 2/3 at 6.43 Å and none at 7.31 Å", "energy_meV_per_magnetic_atom": 0.0}, {"order": "parallel spins", "energy_meV_per_magnetic_atom": 0}]}, "structure": {"cell": {"a": 10.573, "c": 12.151}, "sites": [["Na", "6a", 0, 0, 0.25], ["Ba", "18e", 0.347, 0, 0.25], ["Np", "6b", 0, 0, 0], ["O", "36f", 0.0265, 0.1784, 0.3981]], "relaxed_in": "r²SCAN", "starting_structure": "a guess, made by putting other elements into another crystal's structure, and relaxing or resizing it with learned potentials"}, "ground_state": {"method": "r²SCAN", "program": "dft", "energy_above_hull_meV_per_atom": 0}, "notes_on_the_results": {"notes": ["By their coarse meshes of k-points, the list's energies can be several meV off.", "The runs in the list of orders had another structure, spin state or filling of the orbitals than the ground state, so their energies don't measure the coupling of its spins.", "The magnetic order is undecided, since the lowest states are too close to rank with confidence. One of them has opposed spins and no net moment, and the values are for another.", "No state is clearly lower than this one, of those found from 15 collinear starts. The list's distances and energies, per Np, are from rougher runs with fewer k-points, on one structure close to the final one. With the two compared states relaxed and with the full k-points, the best other state (spins opposed in none of the pairs at 6.08 Å, 2/3 at 6.43 Å and none at 7.31 Å) lies 0.7 meV per Np lower. That is so slight that parallel spins are shown by convention. In the rougher runs, an opposed order at −0.2 meV per Np has a gap in r²SCAN that is 0.12 eV wider than parallel spins'. The list leaves out further states, from +5.5 up.", "Parallel spins gain 286 meV per Np on leaving the crystal's symmetry, under which the electrons share a degenerate level's orbitals equally. That comes from filling some of those orbitals rather than others, together with the distortion, and mostly from the filling if the atoms hardly move.", "Spin–orbit coupling, which the search of orders leaves out, splits an f shell's levels by itself, so the real crystal may gain nothing by distorting.", "A distortion to a lower symmetry strains the crystal by up to 0.2% and shifts atoms by up to 0.02 Å, which is averaged out in the structure that is given."]}}